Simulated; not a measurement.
{"formula": "SrPdCuZn", "space_group": "R3m", "property": "Bader charges", "method": {"name": "r²SCAN, with Bader's analysis of the density", "program": "our DFT code", "known_error": "In our tests on over 100 crystals, our DFT code's and VASP's mean charges of an element differed by 0.01 e in the median, and by about 0.3 e at most, in perchlorates, where our DFT code's match a calculation with all the electrons."}, "notes": ["A Bader charge is not an oxidation state: in a salt it's usually smaller, and in an alloy it also counts how the atoms share the space.", "Our own script averages the atoms' charges, and gives any maximum of the density on a bond between two like atoms of a non-metal or metalloid to those atoms.", "Electrons between the atoms, as in an electride, count as an atom's unless the density has a maximum there."], "values": {"mean_charges_e": {"Sr": 1.37, "Pd": -1.01, "Cu": -0.39, "Zn": 0.03}, "mean_basin_volumes_Å3": {"Sr": 21.2, "Pd": 25.9, "Cu": 19.9, "Zn": 18.6}}, "structure": {"cell": {"a": 4.334, "c": 15.805}, "sites": [["Sr", "3a", 0, 0, 0], ["Pd", "3a", 0, 0, 0.1936], ["Cu", "3a", 0, 0, 0.8099], ["Zn", "3a", 0, 0, 0.5016]], "relaxed_in": "r²SCAN", "starting_structure": "a calculated one from the Alexandria database"}, "ground_state": {"method": "r²SCAN", "program": "our DFT code", "energy_above_hull_meV_per_atom": 23, "magnetic_order": "none"}, "run_times": {"this_property": ["Our DFT code, r²SCAN single point with Bader charges (4 atoms, 2,560 k-points): 50 s on 4 vCPUs (Intel Xeon)."]}}